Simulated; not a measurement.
{"subject": "A step of wet etching: the Ge–H bond of GeH₂(SiH₃)–H, attacked in water by H₂O₂ with HCl, as an oxidant, with 3 further water molecules", "context": "The cluster is a free molecule that stands for one site of SiGe, with no lattice to hold it. The etchant is met in the SC-2 clean. Clusters and etchants are crossed systematically, so this needn't be a workable etch, and one step's rate isn't a film's etch rate.", "cluster_smiles": "[SiH3][GeH2:1][H:2]", "etchant_smiles": "[OH:3][OH:4].Cl", "numbered_atoms": "1 is the centre, 2 leaves it, and 3 or an atom like it attacks, and parts from 4. Protons on N, O, S and halogens are free to move, so the names are of the starting forms.", "total_charge": 0, "method": {"search": "A learned potential (OrbMol-v2), with a correction for the solvent that we fitted to DFT, searched at random for the complexes, intermediates and saddles, with protons passing directly or by way of the other molecules. It kept only paths on which the named etchant breaks the named bond, though a water may bind the centre too, and which leave the cluster's other bonds whole. So an attack by another of the molecules, on another bond or on a capping group may be faster. Most of that search ran on a quicker network that we taught to copy the potential, which then refined the lowest. All structures are closed shells, so no path by way of radicals, or of the solid's own electrons and holes, was searched.", "structures_and_vibrations": "B3LYP-D4 in PySCF, in a C-PCM continuum of water with SMD's radii (but at least 2 Å for metals), then converged the lowest candidates, followed each saddle downhill to both its ends by relaxations in short steps, and gave the vibrations, by differences of its forces. Its basis is def2-SVP on H to F, and def2-TZVP on heavier atoms without the main groups' f functions, with diffuse functions on N, chalcogens and halogens. Every structure, vibration and energy here is from DFT or beyond. ", "energies": "Final energies are single points by PySCF, in the def2-TZVPD basis with density fitting, in SMD's continuum of water at 25 °C, with SMD18's radii for Br and I and at least 2 Å for each metal. Elements past Kr have def2's scalar-relativistic core potentials, and there is no other relativity, no spin–orbit coupling and no counterpoise correction. The second continuum is C-PCM, with 1.2 times the van der Waals radii (1.32 Å for H, and at least 2.4 Å for metals) and no surface tensions. The values in a vacuum are on the same structures. There most ions with two or more negative charges don't bind their last electrons, which only the basis holds in. CCSD(T) is a composite estimate of its basis limit in a vacuum, with ωB97M-V's solvation energy added: Hartree–Fock in quadruple zeta, MP2's correlation extrapolated from triple and quadruple zeta (both by PySCF), and Psi4's DLPNO-CCSD(T) less its local MP2 in triple zeta, with its normal cut-offs, but for a tight one on pairs and looser ones on triples. The bases are jun-cc-pV(n+d)Z for H, B to F and Al to Cl, cc-pwCVnZ for the d block, and aug-cc-pwCVnZ less its highest diffuse shell for the heavier p block, with core potentials from Cu on. The d block's outer cores and the heavier p block's d shells are correlated, and other cores are frozen. On 14 small reactions of ours, the local approximation was 0.014 eV (0.6% of their mean size) from canonical CCSD(T) on average, and at most 0.04 eV (3%), and bound every complex a little too weakly.", "charges_and_bond_orders": "Charges, Wiberg's bond orders (both in intrinsic atomic orbitals) and frontier levels are ωB97M-V's in SMD. Atoms are numbered by their lines in that point's own structure, and angles are in degrees.", "free_energies": "A free energy adds to each method's energy the zero-point and thermal terms of a rigid rotor and harmonic oscillator, with Grimme's free-rotor entropy for soft modes, at 1 mol/L. Each state is the lowest arrangement that was found for it, with no symmetry number or entropy of conformers, so values are for one bond. Changes of conformer and of hydrogen bonds, the moves of protons away from an intermediate's centre or within the reactants' and products' complexes, and a metal's uptake of water are all taken to be fast.", "barriers_and_rates": "The barrier is the largest rise in free energy along the path, from the separate reactants, their complex, or any intermediate that is reached before that rise's top. B3LYP-D4, with estimated thermal terms, judges which minima off the path are so reached. But where such a minimum seemed deep enough to raise the barrier, and its way in lay within about 30 kJ/mol of that top, ωB97M-V at 25 °C settles it for all methods. Every method's barrier is along the path that is lowest by ωB97M-V, which needn't be its own lowest. Rates are Eyring's, with no tunnelling or recrossing. The continuum is that of pure water at 25 °C at every temperature, which is a rough stand-in for a hot or concentrated bath, and its own entropy is counted in the energy. Bringing molecules together costs a gas's entropy here, so a barrier from the separate reactants probably grows too fast with temperature, by roughly 15 kJ/mol in 100 K, and these rates give no reliable activation energy."}, "known_errors": "These calculations missed their check against measurements, in every method. On 31 measured rates of molecules in water, ωB97M-V's barriers are 13 kJ/mol (17%) off on average, which is over a hundredfold in rate. It orders 49 of 53 clearly different pairs of molecules' rates rightly, but its differences are about as far off as the measured ones are large. Against 19 etch rates of Si, Ge and their compounds, each taken as one site's barrier, it's 27 kJ/mol (30%) off, and orders only 16 of 21 clear pairs rightly, so it doesn't predict selectivities. Its 22 activation energies are 30 kJ/mol (51%) too low on average. No molecule tested an oxidation, fluoride's attack on Si, or any bond of Si or Ge but Si–O, and nothing tested HfO₂, ZrO₂, a low-k film or any III–V compound but AlN. For bonds of Ge, ωB97M-V rightly makes SiGe slower than Si in TMAH, but with a barrier 40 kJ/mol (46%) too high. That of Ge in H₂O₂ is 57 (83%) too high, which wrongly makes it slower than Si there, though it really etches far faster. In our oxidations by peroxides, ωB97M-V is on average 14 kJ/mol (about 12% of the barrier) above CCSD(T) at 100 highest saddles whose O–O is over 1.7 Å, by up to 49, but on average level with it at 292 shorter ones. So a barrier with a long O–O is probably too high, and its choice between two mechanisms with unlike O–O lengths is unreliable. The products' complex is the lowest oxidised form that was found, which may lie further steps beyond the last saddle. In our own tests, three new searches in place of the one, with an earlier and less thorough way of following them up, moved 102 barriers by 4 kJ/mol (6%) on average, 13 of them by over 10, and by at most 26. Converging and vibrating the structures again in a triple-zeta basis on every atom moved 21 smaller cases' barriers by 1.2 kJ/mol (1.4%) on average, and by at most 4. The forces leave out the grid's response. Adding it, on a finer grid, moved 34 structures' free energies by 0.3 kJ/mol on average (0.4% of a typical barrier), and by at most 3.", "separate_reactants": {"about": "The zero of every level is the cluster alone at 1 mol/L, and the etchant together with its waters at 1 mol/L, each in the continuum. That leaves out the coming together of Cl⁻, H₃O⁺ and H₂O₂ from a dilute bath, whose free energy is +42 kJ/mol by ωB97M-V at 1 mol/L, from three waters round each.", "cluster": {"centre": "Ge2", "centre's_charge": 0.23, "centre's_neighbours": [{"atoms": "Ge2–H6", "group": "H, which leaves", "length_ang": 1.542, "bond_order": 0.97, "charge": -0.09}, {"atoms": "Ge2–Si1", "group": "SiH₃", "length_ang": 2.39, "bond_order": 1.01, "charge": 0.43, "angle_from_the_leaving_atom": 111}, {"atoms": "Ge2–H7", "group": "H", "length_ang": 1.542, "bond_order": 0.97, "charge": -0.09, "angle_from_the_leaving_atom": 108}, {"atoms": "Ge2–H8", "group": "H", "length_ang": 1.542, "bond_order": 0.97, "charge": -0.09, "angle_from_the_leaving_atom": 108}], "highest_filled_eV": -10.049, "lowest_empty_eV": 1.314}, "etchant_with_its_waters": {"molecules": "H₂O₂ + Cl⁻ + H₃O⁺ + 2 H₂O", "highest_filled_eV": -9.955}}, "mechanism": "oxidation in one step", "lowest_path_found": [{"point": "the reactants' complex", "molecules": "GeSiH₆ + H₂O₂ + Cl⁻ + H₃O⁺ + 2 H₂O", "free_energy_at_25_C_kJ_per_mol": {"ωB97M-V": 27.8, "PBE0-D3(BJ)": 24.9, "r²SCAN-D4": 27.9, "LC-ωPBE-D3(BJ)": 27.1, "ωB97M-V in C-PCM": 39.0}, "energy_without_thermal_terms_by_ωB97M-V_kJ_per_mol": -17.2, "centre": "Ge2", "centre's_charge": 0.23, "centre's_neighbours": [{"atoms": "Ge2–H3", "group": "H, which leaves", "length_ang": 1.547, "bond_order": 0.96, "charge": -0.1}, {"atoms": "Ge2–Si1", "group": "SiH₃", "length_ang": 2.39, "bond_order": 1.01, "charge": 0.43, "angle_from_the_leaving_atom": 111}, {"atoms": "Ge2–H13", "group": "H", "length_ang": 1.543, "bond_order": 0.97, "charge": -0.09, "angle_from_the_leaving_atom": 108}, {"atoms": "Ge2–H14", "group": "H", "length_ang": 1.542, "bond_order": 0.97, "charge": -0.07, "angle_from_the_leaving_atom": 108}]}, {"point": "saddle 1", "what": "Between the two ends of its descents, Ge2–O4 forms, H3–O4 forms, Ge2–H3 breaks and O4–O5 breaks.", "unstable_mode_per_cm": "804i", "that_mode_mostly_changes": ["H3–O4", "Ge2–H3", "O4–O5"], "free_energy_at_25_C_kJ_per_mol": {"ωB97M-V": 129.7, "PBE0-D3(BJ)": 106.3, "r²SCAN-D4": 75.1, "LC-ωPBE-D3(BJ)": 149.8, "ωB97M-V in C-PCM": 132.7}, "energy_without_thermal_terms_by_ωB97M-V_kJ_per_mol": 94.4, "centre": "Ge2", "centre's_charge": 0.3, "centre's_neighbours": [{"atoms": "Ge2–H3", "group": "H, which leaves", "length_ang": 1.624, "bond_order": 0.69, "charge": -0.01}, {"atoms": "Ge2–Si1", "group": "SiH₃", "length_ang": 2.39, "bond_order": 0.99, "charge": 0.45, "angle_from_the_leaving_atom": 106}, {"atoms": "Ge2–O4", "group": "OH(O)", "length_ang": 3.027, "bond_order": 0.11, "charge": -0.4, "hydrogen_bonds_accepted": 0, "angle_from_the_leaving_atom": 8}, {"atoms": "Ge2–H13", "group": "H", "length_ang": 1.538, "bond_order": 0.97, "charge": -0.07, "angle_from_the_leaving_atom": 106}, {"atoms": "Ge2–H14", "group": "H", "length_ang": 1.54, "bond_order": 0.97, "charge": -0.06, "angle_from_the_leaving_atom": 104}], "other_changing_bonds": [{"atoms": "H3–O4", "length_ang": 1.438, "bond_order": 0.24}, {"atoms": "O4–O5", "length_ang": 1.705, "bond_order": 0.68}]}, {"point": "the products' complex", "molecules": "GeSiH₆O + H₃O⁺ + Cl⁻ + 3 H₂O", "free_energy_at_25_C_kJ_per_mol": {"ωB97M-V": -348.9, "PBE0-D3(BJ)": -350.0, "r²SCAN-D4": -347.7, "LC-ωPBE-D3(BJ)": -351.8, "ωB97M-V in C-PCM": -343.2}, "energy_without_thermal_terms_by_ωB97M-V_kJ_per_mol": -405.9, "centre": "Ge2", "centre's_charge": 0.65, "centre's_neighbours": [{"atoms": "Ge2–H3", "group": "H(O), which leaves", "length_ang": 2.41, "bond_order": 0, "charge": 0.36}, {"atoms": "Ge2–Si1", "group": "SiH₃", "length_ang": 2.393, "bond_order": 0.98, "charge": 0.43}, {"atoms": "Ge2–O5", "group": "OH", "length_ang": 1.849, "bond_order": 0.7, "charge": -0.82, "hydrogen_bonds_accepted": 1}, {"atoms": "Ge2–H13", "group": "H", "length_ang": 1.542, "bond_order": 0.94, "charge": -0.09}, {"atoms": "Ge2–H14", "group": "H", "length_ang": 1.54, "bond_order": 0.94, "charge": -0.1}]}], "barrier": {"at_25_C_kJ_per_mol": {"ωB97M-V": 129.7, "PBE0-D3(BJ)": 106.3, "r²SCAN-D4": 75.1, "LC-ωPBE-D3(BJ)": 149.8, "ωB97M-V in C-PCM": 132.7}, "range_over_the_methods_kJ_per_mol": 74.7, "that_range_as_percent_of_ωB97M-V's_barrier": 58, "by_ωB97M-V_it_runs": "from the separate reactants to saddle 1", "its_parts_by_ωB97M-V_kJ_per_mol": {"energy_in_a_vacuum": 84.7, "the_continuum": 9.7, "zero_point_energy": -7.2, "thermal_enthalpy": 3.5, "minus_T_times_entropy": 39.0}, "the_same_rise_by_the_structures'_B3LYP-D4_kJ_per_mol": 97.7}, "rates": [{"celsius": 25, "barrier_by_ωB97M-V_kJ_per_mol": 129.7, "log10_of_the_rate_per_second_with_1_mol_per_L_of_etchant_with_its_parts_together": {"ωB97M-V": -9.9, "PBE0-D3(BJ)": -5.8, "r²SCAN-D4": -0.4, "LC-ωPBE-D3(BJ)": -13.5, "ωB97M-V in C-PCM": -10.4}}, {"celsius": 80, "barrier_by_ωB97M-V_kJ_per_mol": 137.6, "log10_of_the_rate_per_second_with_1_mol_per_L_of_etchant_with_its_parts_together": {"ωB97M-V": -7.5, "PBE0-D3(BJ)": -4.0, "r²SCAN-D4": 0.6, "LC-ωPBE-D3(BJ)": -10.5, "ωB97M-V in C-PCM": -7.9}}], "net_reaction": {"about": "That bond's reaction with the neutral reagent, between separate molecules in the continuum with no explicit water, each at 1 mol/L but for water, which is pure. The path's own products may differ from these, as by taking up water. Against eight measured equilibria, ωB97M-V's net reactions are 28 kJ/mol (109%) too favourable for the four in which HF replaces a borate's OH, and 6 (47%) off on average for the rest.", "smiles": "OO + [SiH3][GeH3] >> O + [OH][GeH2][SiH3]", "free_energy_at_25_C_kJ_per_mol": {"ωB97M-V": -351.4, "PBE0-D3(BJ)": -346.1, "r²SCAN-D4": -346.3, "LC-ωPBE-D3(BJ)": -351.9, "CCSD(T)": -360.5, "ωB97M-V in C-PCM": -344.6}, "energy_without_thermal_terms_by_ωB97M-V_kJ_per_mol": -367.7}, "starts_in_the_search": 8649, "doubts": ["Some of these results are doubtful; see the notes after them."], "series": ["Ge–H, with H or SiH₃ on the centre, in which what changes is the number of SiH₃ groups on the centre", "Ge(SiH₃)–H, with H or OH on the centre, in which what changes is the number of OH groups on the centre", "Ge(SiH₃)–H, with H or F on the centre, in which what changes is the number of F groups on the centre", "GeH₂(SiH₃)–H with each etchant"], "structures_ang": {"the separate cluster": ["Si -0.064 -1.006 -0.659", "Ge 0.063 0.990 0.649", "H -1.444 -1.201 -1.174", "H 0.865 -0.924 -1.816", "H 0.305 -2.189 0.162", "H -0.323 2.220 -0.197", "H 1.495 1.201 1.182", "H -0.896 0.911 1.854"], "the reactants' complex": ["Si -0.877 -2.192 2.260", "Ge 1.447 -1.704 1.992", "H 1.876 -1.876 0.516", "O 0.169 -1.089 -1.674", "O 1.123 -0.409 -2.503", "Cl 1.753 2.396 -1.374", "O -1.204 2.565 -2.439", "O -1.605 0.658 -0.784", "O -0.197 1.811 1.002", "H -1.699 -1.278 1.428", "H -1.271 -2.027 3.683", "H -1.155 -3.593 1.849", "H 1.764 -0.252 2.404", "H 2.317 -2.653 2.841", "H 0.532 2.058 0.380", "H 1.258 0.475 -2.057", "H 0.714 -1.472 -0.956", "H -0.237 2.643 -2.253", "H -1.557 1.398 -1.502", "H -0.987 -0.065 -1.113", "H -1.110 1.070 0.027", "H -1.268 2.320 -3.376", "H 0.214 1.218 1.652"], "saddle 1": ["Si 3.609 -0.735 0.761", "Ge 1.828 -0.990 2.334", "H 0.676 0.063 1.883", "O -0.409 0.690 1.180", "O -1.685 1.570 0.469", "Cl -2.165 -0.440 -3.062", "O -3.397 -0.218 -0.199", "O -0.164 -1.083 -0.734", "O -0.882 2.162 -1.896", "H 3.085 -1.009 -0.601", "H 4.701 -1.691 1.075", "H 4.128 0.653 0.823", "H 1.156 -2.374 2.318", "H 2.169 -0.573 3.777", "H -0.315 0.012 0.417", "H -1.303 1.842 -0.451", "H 0.733 -1.077 -1.103", "H -4.306 0.122 -0.213", "H -3.149 -0.343 -1.149", "H -2.396 0.850 0.266", "H -0.760 -0.920 -1.505", "H -1.239 1.383 -2.391", "H 0.082 2.108 -1.999"], "the products' complex": ["Si -2.883 0.501 -1.265", "Ge -2.099 0.563 0.996", "H -0.113 -0.570 1.757", "O 0.505 -1.609 -0.832", "O -0.853 -0.797 1.139", "Cl 1.750 -0.170 2.740", "O 2.554 -2.289 0.591", "O 1.231 0.598 -1.891", "O 1.555 1.965 0.423", "H -1.815 0.962 -2.186", "H -4.061 1.396 -1.384", "H -3.276 -0.887 -1.616", "H -3.184 0.231 2.040", "H -1.365 1.859 1.385", "H 0.780 -0.743 -1.322", "H -0.114 -1.294 -0.055", "H 2.415 -1.633 1.321", "H 1.349 -1.937 -0.356", "H 3.409 -2.054 0.197", "H 1.340 1.154 -1.071", "H 0.506 1.009 -2.388", "H 0.730 2.437 0.620", "H 1.639 1.308 1.156"]}, "notes_on_the_results": {"doubts": ["The structures' own method gives a barrier 32 kJ/mol lower, so ωB97M-V's own saddle may lie elsewhere."]}, "run_times": ["search by a learned potential (OrbMol-v2) plus a model of solvation, 2 runs (15 to 23 atoms): 351 to 1,563 s each on 16 vCPUs (AMD EPYC).", "convergence of saddles, with the descents to their ends, by B3LYP-D4 in C-PCM water, in PySCF (23 atoms): 510 s on 8 vCPUs (AMD EPYC).", "relaxation of the lowest candidates by B3LYP-D4 in C-PCM water, in PySCF, 3 runs (23 atoms): 160 to 473 s each on 8 vCPUs (AMD EPYC, Intel Xeon).", "vibrations by B3LYP-D4 in C-PCM water, in PySCF, 3 runs (23 atoms): 397 to 621 s each on 16 vCPUs (AMD EPYC, Intel Xeon).", "def2-TZVPD single points in PySCF, in four functionals in SMD water, and in ωB97M-V also in C-PCM and a vacuum, 9 runs (3 to 23 atoms): 18 to 777 s each on 4 vCPUs (AMD EPYC, Intel Xeon).", "search by a learned potential (OrbMol-v2) plus a model of solvation, 4 runs (3 to 9 atoms): 10 to 60 s each on 4 vCPUs (AMD EPYC).", "relaxation of the lowest candidates by B3LYP-D4 in C-PCM water, in PySCF, 5 runs (3 to 15 atoms): 14 to 183 s each on 4 vCPUs (AMD EPYC).", "vibrations by B3LYP-D4 in C-PCM water, in PySCF, 5 runs (3 to 15 atoms): 7 to 344 s each on 4 vCPUs (AMD EPYC)."]}